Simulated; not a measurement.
{"material": "BaSnO₃/SrHfO₃ on SrZr₀.₇₅Ge₀.₂₅O₃(001)", "family": "junctions of perovskite oxides", "design": {"substrate": "SrZr0.75Ge0.25O3", "face": "001", "first": "BaSnO3", "second": "SrHfO3"}, "junction": "BaSnO₃/SrHfO₃ on SrZr₀.₇₅Ge₀.₂₅O₃(001)", "structure": "perovskite", "substrate": "SrZr₀.₇₅Ge₀.₂₅O₃", "face": "(001)", "method": {"program": "dft", "version": "0.2.0 for most permittivities and relaxations of superlattices", "settings": "PAW at 520 eV. Each layer is relaxed in r²SCAN as a strained bulk crystal. Its band edges are those of a dielectric-dependent hybrid, which is PBE0 with its share of exact exchange set once to the inverse of the layer's electronic permittivity in r²SCAN. r²SCAN adds the shifts from a finer k-mesh and from spin–orbit coupling. The potentials at the atoms of an r²SCAN superlattice line up the two layers, whose middles are held while the interfaces relax, and the barriers are the mean of its two interfaces'."}, "check_against_measurements": {"summary": "The barrier for holes was compared with five measured junctions (Schafranek et al., 2011; Treske et al., 2015; Baniecki et al., 2017; Kim et al., 2019; Hoffmann et al., 2026), which are too few for a verdict. Two of the five are photoemission values that their authors think 0.3 and 0.4 eV too small, and two more junctions were left out since laboratories disagree. Its mean error was 0.58 eV in a value, more than the measured values' mean size of 0.34 eV, and 0.43 eV in a change between two junctions, which beats predicting no change (0.73 eV) only through one of the five. Two barriers calculated as 1.1 eV were measured as 0.16 and 0.30 eV, and one calculated as −0.54 eV as 0.15 eV. HSE06, which hadn't been chosen beforehand, did better on the same five, with 0.37 eV in a value and 0.16 eV in a change. The barrier for electrons did worse than predicting no change, with a mean error of 1.2 eV on six junctions, whose values were derived from valence offsets and gaps, or from tunnelling fits that their authors call underestimates (Kim et al., 2017 and 2019; Cho et al., 2021). Alloys and the gaps are unchecked.", "properties": {"barrier for holes": {"bar": "missed, with too few cases, an error in a change of 0.43 eV, against a bar of 0.35 and 0.73 for predicting no change, and an error in a value of 0.58 eV, against a bar of 0.17", "least_change_taken_as_resolved": "0.75 eV"}}, "failed": {"barrier for electrons": "an error in a change of 0.83 eV, against a bar of 0.13 and 0.27 for predicting no change"}}, "warnings": "An alloy is one small ordered cell, the interfaces are undoped, and the atoms don't vibrate. Whether a layer could be grown, or would relax its strain, separate or take another structure, is untested. Each bulk layer keeps a centre of inversion, so a ferroelectric is calculated unpolarised. The superlattice's free planes can polarise. In five junctions with a titanate, barring their moves in the plane changed the r²SCAN line-up by up to 0.05 eV. Relaxed in the DFT code's r²SCAN, eleven alloys' lattice constants lay from 0.1% below to 0.8% above the interpolated ones, so an alloy's strains can be out by that much. Two B cations in equal amounts are in rock-salt order, whose gap may be far from a random alloy's. The layers share an AO plane at one interface and a BO₂ plane at the other, and the barriers are the mean of the two. Those planes leave no charge even where the cations' valences differ, so any electron gas is left out.", "definitions": "The barrier for electrons is the second layer's conduction edge less the first's, and that for holes is the first's valence edge less the second's. Of the four methods, the last is the result, and the only one that the check against measurements speaks of. The substrate only sets the lattice in the plane. Strain is positive under tension, against a lattice that in an alloy is interpolated linearly between calculated ones.", "barriers_from_the_first_layer_into_the_second_eV": {"r²SCAN": {"electrons": 2.742, "holes": -0.083}, "HSE06": {"electrons": 2.945, "holes": -0.162}, "dielectric-dependent hybrid": {"electrons": 3.014, "holes": -0.107}, "that hybrid with spin–orbit coupling": {"electrons": 2.949, "holes": -0.151}}, "calculated_alignment": "staggered (type II)", "layers": [{"material": "BaSnO₃", "is_an_ordered_model_of_an_alloy": false, "strains_along_the_cell_vectors_in_the_plane_percent": [-2.36, -2.36], "principal_strains_in_the_plane_percent": [-2.36, -2.36], "strain_along_the_growth_percent": 1.74, "mean_bonds_A": {"Sn–O": 2.047}, "mean_B_O_B_angles_degrees": {"in the plane": 173.3, "across the plane": 180.0}, "electronic_permittivity_r2scan": 4.26, "share_of_exact_exchange": 0.235, "orbitals_of_the_edges_r2scan": {"valence": {"O 2p": 0.997}, "conduction": {"O 2s": 0.262, "O 2p": 0.038, "Sn 5s": 0.648, "Ba 5s": 0.007, "Ba 6s": 0.045}}, "gap_eV": {"r²SCAN": 2.025, "HSE06": 2.985, "dielectric-dependent hybrid": 3.561, "that hybrid with spin–orbit coupling": 3.567}, "structure_before_relaxing_A": {"symbols": ["O", "O", "O", "O", "O", "O", "O", "O", "O", "O", "O", "O", "Sn", "Sn", "Sn", "Sn", "Ba", "Ba", "Ba", "Ba"], "cell": [[5.704, 0.0, 0.0], [0.0, 5.704, 0.0], [0.0, 0.0, 8.381358]], "positions": [[1.2834, 1.5686, -0.20953], [4.1354, 1.2834, 0.20953], [1.5686, 4.4206, -0.20953], [4.4206, 4.1354, 0.20953], [0.285206, 0.0, 2.09534], [2.566794, 2.852, 2.09534], [1.5686, 1.2834, 4.400209], [4.4206, 1.5686, 3.981149], [1.2834, 4.1354, 4.400209], [4.1354, 4.4206, 3.981149], [-0.285206, 0.0, 6.286019], [3.137206, 2.852, 6.286019], [0.0, 0.0, 0.0], [2.852, 2.852, 0.0], [0.0, 0.0, 4.190679], [2.852, 2.852, 4.190679], [2.852, 0.0, 2.09534], [0.0, 2.852, 2.09534], [2.852, 0.0, 6.286019], [0.0, 2.852, 6.286019]]}, "structure_after_relaxing_A": {"symbols": ["O", "O", "O", "O", "O", "O", "O", "O", "O", "O", "O", "O", "Sn", "Sn", "Sn", "Sn", "Ba", "Ba", "Ba", "Ba"], "cell": [[5.704, 0.0, 0.0], [0.0, 5.704, 0.0], [0.0, -0.000453, 8.405686]], "positions": [[1.343037, 1.508453, 8.404844], [4.195037, 1.343094, 0.000842], [1.508963, 4.360453, 8.404844], [4.360963, 4.195094, 0.000842], [0.000791, -0.000113, 2.101422], [2.851209, 2.851887, 2.101422], [1.508963, 1.342867, 4.203686], [4.360963, 1.50868, 4.202001], [1.343037, 4.194867, 4.203686], [4.195037, 4.36068, 4.202001], [5.703209, -0.00034, 6.304265], [2.852791, 2.85166, 6.304265], [-0.0, 0.0, -0.0], [2.852, 2.852, -0.0], [-0.0, -0.000226, 4.202843], [2.852, 2.851774, 4.202843], [2.852053, -0.000113, 2.101422], [-5.3e-05, 2.851887, 2.101422], [2.851947, -0.00034, 6.304265], [5.3e-05, 2.85166, 6.304265]]}}, {"material": "SrHfO₃", "is_an_ordered_model_of_an_alloy": false, "strains_along_the_cell_vectors_in_the_plane_percent": [-1.31, -1.31], "principal_strains_in_the_plane_percent": [-1.31, -1.31], "strain_along_the_growth_percent": 0.85, "mean_bonds_A": {"Hf–O": 2.073}, "mean_B_O_B_angles_degrees": {"in the plane": 155.9, "across the plane": 159.6}, "electronic_permittivity_r2scan": 4.09, "share_of_exact_exchange": 0.245, "orbitals_of_the_edges_r2scan": {"valence": {"O 2p": 0.977, "Hf 5p": 0.009, "Hf 4f": 0.01}, "conduction": {"O 2p": 0.024, "Hf 5d": 0.975}}, "gap_eV": {"r²SCAN": 4.683, "HSE06": 5.768, "dielectric-dependent hybrid": 6.468, "that hybrid with spin–orbit coupling": 6.366}, "structure_before_relaxing_A": {"symbols": ["O", "O", "O", "O", "O", "O", "O", "O", "O", "O", "O", "O", "Hf", "Hf", "Hf", "Hf", "Sr", "Sr", "Sr", "Sr"], "cell": [[5.704, 0.0, 0.0], [0.0, 5.704, 0.0], [0.0, 0.0, 8.239173]], "positions": [[1.2834, 1.5686, -0.205983], [4.1354, 1.2834, 0.205983], [1.5686, 4.4206, -0.205983], [4.4206, 4.1354, 0.205983], [0.285195, 0.0, 2.059793], [2.566805, 2.852, 2.059793], [1.2834, 1.5686, 4.32557], [4.1354, 1.2834, 3.913603], [1.5686, 4.4206, 4.32557], [4.4206, 4.1354, 3.913603], [-0.285195, 0.0, 6.17938], [3.137195, 2.852, 6.17938], [0.0, 0.0, 0.0], [2.852, 2.852, 0.0], [0.0, 0.0, 4.119587], [2.852, 2.852, 4.119587], [2.852, 0.0, 2.059793], [0.0, 2.852, 2.059793], [2.852, 0.0, 6.17938], [0.0, 2.852, 6.17938]]}, "structure_after_relaxing_A": {"symbols": ["O", "O", "O", "O", "O", "O", "O", "O", "O", "O", "O", "O", "Hf", "Hf", "Hf", "Hf", "Sr", "Sr", "Sr", "Sr"], "cell": [[5.704, 0.0, 0.0], [0.0, 5.704, 0.0], [0.0, 0.0, 8.243109]], "positions": [[1.192188, 1.660105, 7.966777], [4.044188, 1.191895, 0.276332], [1.659812, 4.512105, 7.966777], [4.511812, 4.043895, 0.276332], [0.362304, 0.079971, 2.060777], [2.489696, 2.931971, 2.060777], [1.192188, 1.660105, 4.397887], [4.044188, 1.191895, 3.845222], [1.659812, 4.512105, 4.397887], [4.511812, 4.043895, 3.845222], [5.341696, -0.079971, 6.182332], [3.214304, 2.772029, 6.182332], [0.0, -0.0, -0.0], [2.852, 2.852, -0.0], [0.0, -0.0, 4.121554], [2.852, 2.852, 4.121554], [2.876059, -0.150608, 2.060777], [-0.024059, 2.701392, 2.060777], [2.827941, 0.150608, 6.182332], [0.024059, 3.002608, 6.182332]]}}], "superlattice": {"thicknesses_A": {"BaSnO₃": 23.1, "SrHfO₃": 26.8}, "atoms_held": [1, 3, 6, 8, 11, 14, 17, 20, 23, 26, 29, 31, 34, 36, 39, 42, 45, 48, 51, 53, 56, 59, 63, 66, 70, 73, 76, 79, 82, 85, 89, 92, 95, 98, 102, 105, 108, 111, 115, 118], "structure_before_relaxing_A": {"symbols": ["O", "O", "O", "O", "O", "O", "O", "O", "O", "O", "O", "O", "O", "O", "O", "O", "O", "O", "O", "O", "O", "O", "O", "O", "O", "O", "O", "O", "O", "O", "O", "O", "O", "Sn", "Sn", "Sn", "Sn", "Sn", "Sn", "Sn", "Sn", "Sn", "Sn", "Sn", "Ba", "Ba", "Ba", "Ba", "Ba", "Ba", "Ba", "Ba", "Ba", "Ba", "Ba", "O", "O", "O", "O", "O", "O", "O", "O", "O", "O", "O", "O", "O", "O", "O", "O", "O", "O", "O", "O", "O", "O", "O", "O", "O", "O", "O", "O", "O", "O", "O", "O", "O", "O", "O", "O", "O", "O", "O", "Hf", "Hf", "Hf", "Hf", "Hf", "Hf", "Hf", "Hf", "Hf", "Hf", "Hf", "Hf", "Hf", "Sr", "Sr", "Sr", "Sr", "Sr", "Sr", "Sr", "Sr", "Sr", "Sr", "Sr", "Sr", "Sr"], "cell": [[5.704, 0.0, 0.0], [0.0, 5.704, 0.0], [0.0, -0.001246, 49.905741]], "positions": [[1.343037, 1.50766, 49.904898], [1.343037, 1.508453, 8.404844], [1.343037, 1.508, 16.81053], [4.195037, 1.342641, 8.406528], [4.195037, 1.342188, 16.812214], [1.508963, 4.35966, 49.904898], [1.508963, 4.360453, 8.404844], [1.508963, 4.36, 16.81053], [4.360963, 4.194641, 8.406528], [4.360963, 4.194188, 16.812214], [0.000791, 5.703887, 2.101422], [0.000791, 5.703434, 10.507108], [0.000791, 5.702981, 18.912794], [2.851209, 2.851887, 2.101422], [2.851209, 2.851434, 10.507108], [2.851209, 2.850981, 18.912794], [1.508963, 1.342867, 4.203686], [1.508963, 1.342414, 12.609372], [1.508963, 1.341961, 21.015058], [4.360963, 1.50868, 4.202001], [4.360963, 1.508227, 12.607687], [4.360963, 1.507774, 21.013373], [1.343037, 4.194867, 4.203686], [1.343037, 4.194414, 12.609372], [1.343037, 4.193961, 21.015058], [4.195037, 4.36068, 4.202001], [4.195037, 4.360227, 12.607687], [4.195037, 4.359774, 21.013373], [5.703209, 5.70366, 6.304265], [5.703209, 5.703207, 14.709951], [2.852791, 2.85166, 6.304265], [2.852791, 2.851207, 14.709951], [2.852791, 2.850754, 23.115637], [0.0, -0.0, -0.0], [0.0, 5.703547, 8.405686], [0.0, 5.703094, 16.811372], [2.852, 2.851547, 8.405686], [2.852, 2.851094, 16.811372], [0.0, 5.703774, 4.202843], [0.0, 5.703321, 12.608529], [0.0, 5.702868, 21.014215], [2.852, 2.851774, 4.202843], [2.852, 2.851321, 12.608529], [2.852, 2.850868, 21.014215], [2.852053, 5.703887, 2.101422], [2.852053, 5.703434, 10.507108], [2.852053, 5.702981, 18.912794], [5.703947, 2.851887, 2.101422], [5.703947, 2.851434, 10.507108], [5.703947, 2.850981, 18.912794], [2.851947, 5.70366, 6.304265], [2.851947, 5.703207, 14.709951], [5.3e-05, 2.85166, 6.304265], [5.3e-05, 2.851207, 14.709951], [5.3e-05, 2.850754, 23.115637], [1.192188, 1.658859, 24.900082], [1.192188, 1.658859, 33.143191], [1.192188, 1.658859, 41.3863], [4.044188, 1.190649, 25.452746], [4.044188, 1.190649, 33.695855], [4.044188, 1.190649, 41.938964], [4.044188, 1.191895, 0.276332], [1.659812, 4.510859, 24.900082], [1.659812, 4.510859, 33.143191], [1.659812, 4.510859, 41.3863], [4.511812, 4.042649, 25.452746], [4.511812, 4.042649, 33.695855], [4.511812, 4.042649, 41.938964], [4.511812, 4.043895, 0.276332], [0.362304, 0.078725, 27.237191], [0.362304, 0.078725, 35.4803], [0.362304, 0.078725, 43.723409], [2.489696, 2.930725, 27.237191], [2.489696, 2.930725, 35.4803], [2.489696, 2.930725, 43.723409], [1.192188, 1.658859, 29.574301], [1.192188, 1.658859, 37.81741], [1.192188, 1.658859, 46.060519], [4.044188, 1.190649, 29.021636], [4.044188, 1.190649, 37.264745], [4.044188, 1.190649, 45.507854], [1.659812, 4.510859, 29.574301], [1.659812, 4.510859, 37.81741], [1.659812, 4.510859, 46.060519], [4.511812, 4.042649, 29.021636], [4.511812, 4.042649, 37.264745], [4.511812, 4.042649, 45.507854], [5.341696, 5.622783, 23.115637], [5.341696, 5.622783, 31.358746], [5.341696, 5.622783, 39.601855], [5.341696, 5.622783, 47.844964], [3.214304, 2.770783, 31.358746], [3.214304, 2.770783, 39.601855], [3.214304, 2.770783, 47.844964], [0.0, 5.702754, 25.176414], [0.0, 5.702754, 33.419523], [0.0, 5.702754, 41.662632], [2.852, 2.850754, 25.176414], [2.852, 2.850754, 33.419523], [2.852, 2.850754, 41.662632], [2.852, 2.852, 0.0], [0.0, 5.702754, 29.297968], [0.0, 5.702754, 37.541077], [0.0, 5.702754, 45.784186], [2.852, 2.850754, 29.297968], [2.852, 2.850754, 37.541077], [2.852, 2.850754, 45.784186], [2.876059, 5.552146, 27.237191], [2.876059, 5.552146, 35.4803], [2.876059, 5.552146, 43.723409], [5.679941, 2.700146, 27.237191], [5.679941, 2.700146, 35.4803], [5.679941, 2.700146, 43.723409], [2.827941, 0.149362, 23.115637], [2.827941, 0.149362, 31.358746], [2.827941, 0.149362, 39.601855], [2.827941, 0.149362, 47.844964], [0.024059, 3.001362, 31.358746], [0.024059, 3.001362, 39.601855], [0.024059, 3.001362, 47.844964]]}, "structure_after_relaxing_A": {"symbols": ["O", "O", "O", "O", "O", "O", "O", "O", "O", "O", "O", "O", "O", "O", "O", "O", "O", "O", "O", "O", "O", "O", "O", "O", "O", "O", "O", "O", "O", "O", "O", "O", "O", "Sn", "Sn", "Sn", "Sn", "Sn", "Sn", "Sn", "Sn", "Sn", "Sn", "Sn", "Ba", "Ba", "Ba", "Ba", "Ba", "Ba", "Ba", "Ba", "Ba", "Ba", "Ba", "O", "O", "O", "O", "O", "O", "O", "O", "O", "O", "O", "O", "O", "O", "O", "O", "O", "O", "O", "O", "O", "O", "O", "O", "O", "O", "O", "O", "O", "O", "O", "O", "O", "O", "O", "O", "O", "O", "O", "Hf", "Hf", "Hf", "Hf", "Hf", "Hf", "Hf", "Hf", "Hf", "Hf", "Hf", "Hf", "Hf", "Sr", "Sr", "Sr", "Sr", "Sr", "Sr", "Sr", "Sr", "Sr", "Sr", "Sr", "Sr", "Sr"], "cell": [[5.704, 0.0, 0.0], [0.0, 5.704, 0.0], [0.0, -0.001246, 49.905741]], "positions": [[1.249937, 1.59474, 49.732515], [1.343037, 1.508453, 8.404844], [1.335694, 1.515616, 16.798396], [4.195037, 1.342641, 8.406528], [4.19253, 1.342307, 16.821194], [1.578895, 4.459602, 49.732899], [1.508963, 4.360453, 8.404844], [1.513053, 4.366687, 16.790051], [4.360963, 4.194641, 8.406528], [4.363003, 4.19227, 16.819506], [0.090352, 5.710435, 2.106112], [0.000791, 5.703434, 10.507108], [0.032427, 5.694214, 18.90769], [2.7705, 2.857318, 2.112427], [2.851209, 2.851434, 10.507108], [2.812338, 2.8556, 18.907659], [1.515037, 1.334097, 4.247351], [1.508963, 1.342414, 12.609372], [1.582509, 1.262252, 21.095707], [4.360208, 1.504215, 4.172193], [4.360963, 1.508227, 12.607687], [4.4175, 1.565884, 20.927203], [1.336187, 4.187054, 4.246401], [1.343037, 4.194414, 12.609372], [1.299726, 4.152867, 21.056741], [4.197993, 4.357586, 4.171716], [4.195037, 4.360227, 12.607687], [4.109615, 4.439454, 21.006571], [5.683867, 5.703254, 6.308132], [5.703209, 5.703207, 14.709951], [2.872468, 2.851634, 6.306991], [2.852791, 2.851207, 14.709951], [2.947774, 2.791491, 23.078892], [-0.013188, 0.015942, -0.013755], [0.0, 5.703547, 8.405686], [0.001722, 5.704333, 16.807838], [2.852, 2.851547, 8.405686], [2.84826, 2.853059, 16.807606], [0.006969, 5.701701, 4.207622], [0.0, 5.703321, 12.608529], [-0.008977, 5.704524, 21.008704], [2.845697, 2.849805, 4.207226], [2.852, 2.851321, 12.608529], [2.855877, 2.849048, 21.007784], [2.85912, 5.697945, 2.128151], [2.852053, 5.703434, 10.507108], [2.851971, 5.708297, 18.908974], [5.697654, 2.844132, 2.126337], [5.703947, 2.851434, 10.507108], [5.701954, 2.85798, 18.89149], [2.852716, 5.700274, 6.309485], [2.851947, 5.703207, 14.709951], [-0.00046, 2.848214, 6.309253], [5.3e-05, 2.851207, 14.709951], [0.003624, 2.857647, 23.062355], [1.165985, 1.680365, 25.114692], [1.192188, 1.658859, 33.143191], [1.189935, 1.662396, 41.391393], [4.033099, 1.163688, 25.319862], [4.044188, 1.190649, 33.695855], [4.038203, 1.187296, 41.930512], [4.105934, 1.256775, 0.10104], [1.730597, 4.564693, 24.967508], [1.659812, 4.510859, 33.143191], [1.661282, 4.514891, 41.391189], [4.534847, 4.016646, 25.377386], [4.511812, 4.042649, 33.695855], [4.517051, 4.039199, 41.930666], [4.454715, 4.121919, 0.098709], [0.29554, 0.021575, 27.239647], [0.362304, 0.078725, 35.4803], [0.339969, 0.080082, 43.722296], [2.561732, 2.9437, 27.238549], [2.489696, 2.930725, 35.4803], [2.509117, 2.931945, 43.717832], [1.184049, 1.665039, 29.537877], [1.192188, 1.658859, 37.81741], [1.151137, 1.705362, 46.011524], [4.029174, 1.170295, 29.031594], [4.044188, 1.190649, 37.264745], [4.017884, 1.171763, 45.553451], [1.671228, 4.516478, 29.560748], [1.659812, 4.510859, 37.81741], [1.700779, 4.556547, 46.00937], [4.538031, 4.01424, 29.07464], [4.511812, 4.042649, 37.264745], [4.535912, 4.022374, 45.555172], [5.550709, 5.710235, 23.08063], [5.349177, 5.630416, 31.362108], [5.341696, 5.622783, 39.601855], [5.431549, 5.652595, 47.838573], [3.206129, 2.761487, 31.361857], [3.214304, 2.770783, 39.601855], [3.113446, 2.801341, 47.841364], [0.026178, 5.678058, 25.179486], [0.0, 5.702754, 33.419523], [-0.003623, 5.705499, 41.659541], [2.839464, 2.836151, 25.180054], [2.852, 2.850754, 33.419523], [2.854767, 2.853615, 41.657628], [2.866323, 2.868864, -0.013439], [-0.006836, 5.698195, 29.304197], [0.0, 5.702754, 37.541077], [0.00974, 5.704587, 45.782426], [2.862822, 2.853122, 29.303975], [2.852, 2.850754, 37.541077], [2.839373, 2.85208, 45.77397], [2.861702, 5.575667, 27.204682], [2.876059, 5.552146, 35.4803], [2.868875, 5.560433, 43.726739], [5.699676, 2.712553, 27.246292], [5.679941, 2.700146, 35.4803], [5.684648, 2.707853, 43.727248], [2.877498, 0.023123, 23.032907], [2.829854, 0.146954, 31.356745], [2.827941, 0.149362, 39.601855], [2.849134, 0.111767, 47.86592], [0.024721, 2.997108, 31.35445], [0.024059, 3.001362, 39.601855], [-0.006719, 2.965725, 47.865711]]}}, "run_times": ["r²SCAN relaxation of a strained layer in the DFT code, 4 runs (20 atoms): 19 to 70 s each on 16 vCPUs (AMD EPYC, Intel Xeon).", "r²SCAN bands and permittivity of a strained layer in the DFT code, 2 runs (20 atoms): 132 to 229 s each on 16 vCPUs (Intel Xeon).", "r²SCAN, HSE06, dielectric-dependent hybrid and spin–orbit levels of a strained layer in the DFT code, 2 runs (20 atoms): 347 to 348 s each on 16 vCPUs (Intel Xeon).", "r²SCAN relaxation of the superlattice (120 atoms): 447 s on 16 vCPUs (Intel Xeon)."]}